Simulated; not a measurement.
{"what": "Modifying a surface, as before an etch: N replaced by 2 O, on bare cubic TaN(100)", "coverage": "4 exchanges in the cell, which is 5.2 per nm², or 1/2 for each (1×1) cell of the unreconstructed face", "series": "The coverage changes, through 1, 2, 4, 6 and 8 in the cell.", "method": "Plane-wave PAW DFT in our DFT code, with a smooth cutoff centred on 570 eV, a shifted 4×4 mesh, a dipole correction, and Gaussian smearing of 0.2 eV, extrapolated to zero. Slabs and gases were relaxed in r²SCAN+rVV10. RPBE and rev-vdW-DF2 are single points on the r²SCAN+rVV10 structures and lattice, and of those only rev-vdW-DF2 has dispersion. The cell keeps the untreated lattice, so a modified layer can be strained. Energies have no zero-point, thermal or spin–orbit terms, and none is a barrier. Each slab's energy had a search for lower electronic states, spin-polarised ones included. Each gas is the lowest of a few shapes, in each functional's own lowest spin, which needn't be the measured ground state.", "starting_surface": "Ta₃₂N₃₂, over 77.0 Å². The slab was cut from the bulk crystal, with 4 atomic layers. The lowest 2 are held at the bulk's places.", "search": "Basin hopping with short anneals, on the learned potentials PET-MAD-XS and PET-MAD-S (1.6), which have no spin, tried 12,884 structures, with the added atoms on the surface, in its bonds and beneath it. From the lowest, 200 more were tried on another learned potential. The lowest structures at a neighbouring coverage (after a further search) were also tried here, first on a learned potential. The surface's own atoms could move, but none was added or lost beyond the exchange, which fixes only the net composition. A structure didn't count if a molecule had come off, if two like added atoms had bonded, if one lay among the held atoms, or if it stood over 6 Å above the starting top. DFT calculated 18 of them and relaxed 2, with PET-MAD-S choosing the optimiser's steps. DFT ranked them without spin, apart from the few that had a search for lower states, and then tried 17 of the others again with spin. The lowest in this cell needn't be the real surface's form, nor one that it can reach.", "known_errors": "This surface's values haven't been checked against measurements. On elemental metals, r²SCAN+rVV10 overbound 14 measured adatoms by a mean 12% of their bonds (0.41 eV), and RPBE erred by 5%. Against nine measured enthalpies of reactions among main-group gases, the bare electronic energies were off by a mean 2% (0.16 eV) in r²SCAN+rVV10, 8% in RPBE, 5% in rev-vdW-DF2 and 2% in HSE06. Against four of tungsten's fluorides, which also lack spin–orbit coupling, r²SCAN+rVV10 overbound by a mean 7% (0.9 eV). Removal energies haven't been checked against measurements, and aren't etch rates. They can jump by several eV between coverages, with how well the hole heals. Of about 1,600 whose remaining atoms another calculation also reached, a fifth were over 10% lower with the rest in its lowest known form. RPBE's removal energies can be far below the others'. In one test each on Si, TiN and HfO₂, relaxing the slabs in RPBE at its own volume raised them by 1, 5 and 19% (up to 0.65 eV), which closed under a fifth of that difference. A second search, twice as hard and from another seed, ended over 0.05 eV a cell above or below the first in 3 of 78 plain overlayers, and in 33 of 76 rebuilt layers. Those 33 differed by a median 3% of the mean reaction energy (0.04 eV), and four by over 10%. On the same structures and one k-point, VASP differed from our DFT code by a mean 0.7% in both 173 reaction energies (0.01 eV) and 100 removal energies (0.03 eV). Lower structures can still have been missed. A rebuilt layer's shift of levels depends on the structure that its search ended in, which all the methods share. In 76 such layers a second search moved it by a mean 22% (0.24 eV) in r²SCAN+rVV10, and by up to 2 eV, with a change of sign. It moved 78 plain overlayers' shifts by a mean 4%, and seven of those by 0.05 to 0.5 eV. We relaxed four structures on this face again in r²SCAN+rVV10, on a slab with two more free layers. That lowered their mean reaction energies by 1 to 6% (0.06 to 0.30 eV), and moved their changes of the work function by at most 8%. The thicker slab needn't be converged either.", "doubts": ["Some of these results are doubtful; see the notes after them."], "lowest_structure_in_r²SCAN+rVV10": "Back bonds broken in the cell, besides those of the atoms that were exchanged: 12. Added atoms that lie beneath a neighbour: 0. Atoms other than H, N, O, S and halogens that lie over 1.2 Å from the starting places that they best match: 4 Ta (up to 2.0 Å). New bonds among the surface's own atoms: 4 Ta–N.", "reaction_energies_eV (negative is downhill)": [{"reaction": "N(surface) + 2 H₂O(g) → 2 O(surface) + NH₃(g) + 1/2 H₂(g)", "mean_from_the_starting_surface": {"r²SCAN+rVV10": -3.44, "RPBE": -2.96, "rev-vdW-DF2": -2.89}, "methods_on_its_sign": "they agree", "mean_from_2_to_4_in_the_cell": {"r²SCAN+rVV10": -3.69, "RPBE": -2.97, "rev-vdW-DF2": -3.32}}, {"reaction": "N(surface) + O₂(g) → 2 O(surface) + 1/2 N₂(g)", "mean_from_the_starting_surface": {"r²SCAN+rVV10": -7.41, "RPBE": -6.88, "rev-vdW-DF2": -6.89}, "methods_on_its_sign": "they agree"}], "taking_off_an_atom": {"about": "The energy to take one atom of the surface into the gas, alone or with ligands from within 5 Å. PET-MAD-S ranked up to 12 unlike atoms that have enough within that reach, mostly with only their own and the nearest others, and DFT relaxed what the easiest of those left behind. That had no further search, so each value is an upper bound on its reaction's energy in this cell. A lone atom was taken from a modified site. Bonds and moves are net changes, since a like atom can drop into the hole. Only these products were tried.", "from_this_surface": [{"leaves_as": "Ta(g)", "its_unpaired_electrons_in_r²SCAN+rVV10": 3, "energy_eV": {"r²SCAN+rVV10": 12.2, "RPBE": 10.31, "rev-vdW-DF2": 11.98}, "methods_on_the_sign": "they agree", "bonds_cut": {"Ta–N": 3, "Ta–O": 3}, "net_bonds_gained_by_the_rest": {"Ta–N": -2}, "atoms_tried": 2, "largest_move_of_the_rest_Å": 0.51, "doubts": ["Some of these results are doubtful; see the notes after them."], "notes_on_the_results": {"doubts": ["It's magnetic in r²SCAN+rVV10 (1.0 μB over all atoms) but hardly or not at all in RPBE, so that may be r²SCAN's known excess of magnetism."]}}, {"leaves_as": "TaO₂(g)", "its_unpaired_electrons_in_r²SCAN+rVV10": 1, "energy_eV": {"r²SCAN+rVV10": 9.86, "RPBE": 7.34, "rev-vdW-DF2": 9.06}, "methods_on_the_sign": "they agree", "bonds_cut": {"Ta–N": 3, "Ta–O": 3}, "its_ligands": "It had 2 of its 2 ligands already.", "atoms_tried": 2, "largest_move_of_the_rest_Å": 0.37, "doubts": ["Some of these results are doubtful; see the notes after them."], "notes_on_the_results": {"doubts": ["It's magnetic in r²SCAN+rVV10 (0.7 μB over all atoms) but hardly or not at all in RPBE, so that may be r²SCAN's known excess of magnetism."]}}, {"leaves_as": "NO(g)", "its_unpaired_electrons_in_r²SCAN+rVV10": 1, "energy_eV": {"r²SCAN+rVV10": 8.86, "RPBE": 7.21, "rev-vdW-DF2": 8.38}, "methods_on_the_sign": "they agree", "bonds_cut": {"Ta–O": 3, "Ta–N": 5}, "its_ligands": "It had none of its 1 ligand, and took 1 from other atoms.", "atoms_tried": 2, "largest_move_of_the_rest_Å": 0.33, "doubts": ["Some of these results are doubtful; see the notes after them."], "notes_on_the_results": {"doubts": ["It's magnetic in r²SCAN+rVV10 (0.8 μB over all atoms) but hardly or not at all in RPBE, so that may be r²SCAN's known excess of magnetism."]}}], "from_the_starting_surface": [{"leaves_as": "Ta(g)", "its_unpaired_electrons_in_r²SCAN+rVV10": 3, "energy_eV": {"r²SCAN+rVV10": 9.05, "RPBE": 7.91, "rev-vdW-DF2": 9.18}, "methods_on_the_sign": "they agree", "bonds_cut": {"Ta–N": 5}, "atoms_tried": 1, "largest_move_of_the_rest_Å": 0.29}]}, "the_modified_layer": {"about": "All in r²SCAN+rVV10, as means over each group. For the surface's own atoms, two numbers are the values before and after the modification. Bonds are judged by distance. A back bond joins two of the starting surface's atoms, other than H and terminal groups, and counts as broken once it's 25% longer or another atom has gone into it. ICOHP (more negative for a stronger covalent bond, and not a bond energy) and the bond order ICOBI come from our DFT code's own, still provisional projection, and compare only between bonds of the same elements. Bader's charges are left out where their basins are in doubt. Löwdin's depend on the projection, and show only trends.", "added_atoms": [{"atoms": "4 O, bonded to 2 Ta", "height_over_those_Å": 1.11, "Bader_charge_e": -1.17, "Löwdin_charge_e": -0.61, "O–Ta": {"length_Å": 1.935, "ICOHP_eV": -6.86, "ICOBI": 0.88}}, {"atoms": "4 O, bonded to 3 Ta", "height_over_those_Å": 0.89, "Bader_charge_e": -1.26, "Löwdin_charge_e": -0.71, "O–Ta": {"length_Å": 2.09, "ICOHP_eV": -4.44, "ICOBI": 0.54}}], "lowest_and_highest_added_atom_over_the_starting_top_Å": [1.05, 1.75], "mean_distance_to_the_nearest_like_added_atom_Å": {"O": 2.95}, "the_surface's_atoms": [{"atoms": "4 Ta, bonded to 2 O of the added atoms", "rise_Å": 0.27, "Bader_charge_e": [1.9, 2.05], "change_of_Löwdin_charge_e": 0.26, "back_bonds_an_atom": {"before": 5.0, "kept": 3.0, "broken": 1.0, "lost_in_the_exchange": 1.0}, "kept_back_bonds": {"to": "N", "length_Å": [2.219, 2.125], "ICOHP_eV": [-3.92, -4.68], "ICOBI": [0.539, 0.633]}}, {"atoms": "4 Ta, bonded to 3 O of the added atoms", "rise_Å": 0.99, "Bader_charge_e": [1.9, 2.76], "change_of_Löwdin_charge_e": 0.64, "back_bonds_an_atom": {"before": 5.0, "kept": 3.0, "broken": 2.0}, "kept_back_bonds": {"to": "N", "length_Å": [2.22, 2.169], "ICOHP_eV": [-3.91, -4.43], "ICOBI": [0.539, 0.594]}}], "broken_back_bonds_in_the_cell": 12}, "levels_eV": {"work_function_before_and_after": {"r²SCAN+rVV10": [3.12, 5.04], "RPBE": [2.94, 4.77], "rev-vdW-DF2": [3.52, 5.21]}, "its_change": {"RPBE": 1.83, "rev-vdW-DF2": 1.69}}, "other_structures": {"others_that_r²SCAN+rVV10_relaxed_to_within_0.01_to_0.2_eV_a_cell": 0}, "structure": {"about": "Relaxed in r²SCAN+rVV10, in Cartesian Å, and without its 32 deepest atoms.", "cell": [[8.774, 0.0, 0.0], [0.0, 8.774, 0.0], [0.0, 0.0, 26.0]], "added": ["O 8.48 0.29 10.54", "O 4.10 4.68 10.54", "O 1.90 2.48 10.54", "O 6.29 6.87 10.54", "O 1.30 5.28 9.83", "O 3.49 7.48 9.83", "O 5.69 0.89 9.83", "O 7.88 3.09 9.83"], "others": ["Ta 0.57 1.63 9.43", "Ta 4.95 6.01 9.43", "Ta 2.76 3.82 9.43", "Ta 7.15 8.21 9.43", "Ta 1.82 6.95 8.71", "Ta 8.40 4.76 8.71", "Ta 4.02 0.37 8.71", "Ta 6.21 2.56 8.71", "N 6.26 4.70 8.55", "N 1.88 0.32 8.55", "N 4.07 2.51 8.55", "N 8.46 6.90 8.55", "N 7.62 1.16 8.10", "N 3.23 5.54 8.10", "N 5.43 7.74 8.10", "N 1.04 3.35 8.10", "Ta 4.30 6.67 6.56", "Ta 8.69 2.28 6.56", "Ta 6.49 0.09 6.56", "Ta 2.11 4.47 6.56", "Ta 6.57 4.40 6.44", "Ta 2.18 0.01 6.44", "Ta 8.76 6.60 6.44", "Ta 4.37 2.21 6.44", "N 8.74 0.03 6.19", "N 2.16 2.23 6.19", "N 4.36 4.42 6.19", "N 6.55 6.61 6.19"]}, "second_search": {"method": "A random sample of series was searched again, twice as hard and from another seed, with the same DFT. The rest of this record is the first search's.", "lowest_structure_in_r²SCAN+rVV10": "Back bonds broken in the cell, besides those of the atoms that were exchanged: 12. Added atoms that lie beneath a neighbour: 0. Atoms other than H, N, O, S and halogens that lie over 1.2 Å from the starting places that they best match: 4 Ta (up to 2.0 Å). New bonds among the surface's own atoms: 4 Ta–N.", "mean_energy_of N(surface) + 2 H₂O(g) → 2 O(surface) + NH₃(g) + 1/2 H₂(g), eV": {"r²SCAN+rVV10": -3.44, "RPBE": -2.96, "rev-vdW-DF2": -2.89}, "change_of_the_work_function_eV": {"r²SCAN+rVV10": 1.91, "RPBE": 1.82, "rev-vdW-DF2": 1.69}}, "notes_on_the_results": {"doubts": ["In r²SCAN+rVV10 the work function of the slab's held back has moved by -0.44 eV (11%), so the slab is thin for this layer."]}, "run_times": ["r²SCAN+rVV10 relaxation of the starting surface in our DFT code, with other functionals' single points (64 atoms): 1,971 s on 16 vCPUs (AMD EPYC).", "r²SCAN+rVV10 relaxations of a gas in our DFT code, with other functionals' single points, 8 runs (1 to 4 atoms): 29 to 800 s each on 8 vCPUs (AMD EPYC).", "r²SCAN+rVV10 relaxations with the treatment undone, in our DFT code (64 atoms): 180 s on 32 vCPUs (Intel Xeon).", "r²SCAN+rVV10 relaxations of the surfaces that products leave behind, in our DFT code, with other functionals' single points, 2 runs (63 to 67 atoms): 1,240 to 8,115 s each on 32 vCPUs (AMD EPYC).", "basin hopping on the learned potentials PET-MAD-XS and PET-MAD-S (1.6), 6 runs (68 atoms): 1,094 to 2,684 s each on 16 vCPUs (AMD EPYC, Intel Xeon).", "random changes to structures, with no calculation, 2 runs: 9 to 10 s each on 4 vCPUs (AMD EPYC).", "relaxations with a learned potential, and not DFT, 3 runs (68 atoms): 3 to 29 s each on one shared H100.", "r²SCAN+rVV10 relaxations of a coverage's candidates in our DFT code, with other functionals' single points, 3 runs (68 atoms): 2,006 to 7,415 s each on 32 vCPUs (AMD EPYC, Intel Xeon)."]}